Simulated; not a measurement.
{"formula": "CaSbF5", "space_group": "Cc", "property": "Mössbauer parameters", "of": {"nucleus": "121Sb"}, "method": {"name": "r²SCAN", "program": "dft", "known_error": "In our tests its isomer shifts missed 16 measured ones by 0.5 mm/s on average, and its quadrupole couplings missed 83 measured ones of various elements, three of them Sb's, by 10% in the median."}, "notes": ["The parameters are for atoms at rest. Velocities are for the γ ray of 37.13 keV. The coupling is eQVzz, for the ground level's tabulated quadrupole moment Q of −543 mb (Stone, IAEA, INDC(NDS)-0833, 2021).", "The isomer shift is against InSb, from the density at the nucleus by a straight line that is fitted to the measured shifts of 16 sites. In our tests that line put InSb itself at +0.47 mm/s, and not at zero. How well it ranks similar crystals hasn't been tested.", "Spin–orbit coupling is left out, which can move the gradients at and beside Sb. In our tests it moved some heavy elements' by next to nothing, and Bi's in Bi₂Se₃ by over half.", "The remaining notes are on the crystal's structure and ground state.", "The gap of a halide in r²SCAN is typically 25 to 35% too narrow, by our tests."], "structure": {"cell": {"a": 8.476, "b": 6.852, "c": 8.442, "beta": 108.54}, "sites": [["Ca", "4a", 0, 0.0042, 0], ["Sb", "4a", 0.013, 0.4555, 0.7748], ["F", "4a", 0.0238, 0.122, 0.7554], ["F", "4a", 0.2315, 0.4984, 0.9799], ["F", "4a", 0.2615, 0.0773, 0.1513], ["F", "4a", 0.4439, 0.1603, 0.4585], ["F", "4a", 0.4496, 0.2151, 0.8579]], "relaxed_in": "r²SCAN", "starting_structure": "a calculated one from the Alexandria database"}, "values": {"sites": {"Sb": {"isomer_shift_mm_per_s": -6.99, "quadrupole_coupling_mm_per_s": 11.31, "Vzz_1e21_V_per_m2": -25.8, "asymmetry": 0.38, "Vzz_axis": "at 23° to its shortest bond (to F)"}}}, "ground_state": {"method": "r²SCAN", "program": "dft", "energy_above_hull_meV_per_atom": 61, "magnetic_order": "none"}, "notes_on_the_results": {"notes": ["By Löwdin's projections, Sb's valence shell holds 1.77 s and 1.48 p electrons, of which the p orbital along the axis of Vzz holds 0.63 electrons, and the two across it 0.42 each on average. These counts move charge from anions to cations, so they compare only between sites with like neighbours, and to about 0.03 electron. In our tests such counts followed large changes of a gradient, but not always those of about 10%. In a few test crystals an s electron was worth about −19 mm/s of shift, and a p electron +1.", "The remaining notes are on the crystal's structure and ground state.", "Another structure of this formula, one from the Materials Project in space group Cmcm, lies 51 meV per atom below the crystal."]}, "run_times": {"this_property": ["r²SCAN single point with electric field gradients (14 atoms, 192 k-points): 12 s on 16 vCPUs (Intel Xeon).", "r²SCAN single point (14 atoms, 192 k-points): 20 s on 16 vCPUs (Intel Xeon).", "Together these used 8.5 vCPU-minutes."]}}